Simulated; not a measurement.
{"formula": "La2RuGa", "space_group": "P2_1/m", "property": "electric field gradients and quadrupole couplings", "method": {"name": "r²SCAN", "program": "dft", "known_error": "In our tests on 74 crystals, 83 quadrupole couplings of various elements lay typically 10% from the measured ones, and within 25% four times in five, though small ones can be far off."}, "notes": ["The gradients are for atoms at rest. Vzz is the tensor's principal value of largest size. A coupling is the size of eQVzz/h, for the isotope's tabulated quadrupole moment Q (Stone, IAEA, INDC(NDS)-0833, 2021). A site's number counts its element's sites in the structure's order."], "caution": "Some of these results are doubtful; see the notes after them.", "structure": {"cell": {"a": 6.315, "b": 3.905, "c": 8.903, "beta": 110.62}, "sites": [["La", "2e", 0.2144, 0.25, 0.4074], ["La", "2e", 0.2273, 0.25, 0.9531], ["Ru", "2e", 0.6758, 0.25, 0.7858], ["Ga", "2e", 0.6244, 0.25, 0.2843]], "relaxed_in": "r²SCAN", "starting_structure": "a calculated one from the Alexandria database"}, "values": {"sites": {"La1": {"Vzz_1e21_V_per_m2": -5.94, "asymmetry": 0.9, "isotope": "139La", "quadrupole_coupling_size_MHz": 29.6, "highest_NQR_line_MHz": 5.79}, "La2": {"Vzz_1e21_V_per_m2": 5.65, "asymmetry": 0.72, "isotope": "139La", "quadrupole_coupling_size_MHz": 28.1, "highest_NQR_line_MHz": 5.7}, "Ru": {"Vzz_1e21_V_per_m2": -8.84, "asymmetry": 0.73, "isotope": "101Ru", "quadrupole_coupling_size_MHz": 98.3, "highest_NQR_line_MHz": 27.2}, "Ga": {"Vzz_1e21_V_per_m2": -3.45, "asymmetry": 0.35, "Vzz_axis": "at 48° to its shortest bond (to Ru)", "isotope": "69Ga", "quadrupole_coupling_size_MHz": 14.3, "highest_NQR_line_MHz": 7.28}}}, "ground_state": {"method": "r²SCAN", "program": "dft", "energy_above_hull_meV_per_atom": 78, "magnetic_order": "none"}, "notes_on_the_results": {"notes": ["By Löwdin's projections, Ga's p orbital along the axis of Vzz holds 0.79 electrons, and the two across it 0.70 each on average. These counts move charge from anions to cations, so they compare only between sites with like neighbours, and to about 0.03 electron. In our tests an imbalance of under 0.2 electron followed the gradient poorly.", "At La1, La2 and Ru, a coarser mesh of k-points may change the gradient by up to a quarter, or by 0.04 × 10²¹ V/m² where it is small.", "Where the asymmetry is near 1, Vzz's sign and axis say little."]}, "run_times": {"this_property": ["r²SCAN single point with electric field gradients, 2 runs (8 atoms): 9 s (960 k-points) and 58 s (1,936 k-points) on 16 vCPUs.", "r²SCAN single point (8 atoms, 432 k-points): 28 s on 16 vCPUs (Intel Xeon).", "Together these used 25 vCPU-minutes."]}}